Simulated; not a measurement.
{"formula": "Na2CdZrS4", "space_group": "P2/m", "property": "electric field gradients and quadrupole couplings", "method": {"name": "r²SCAN", "program": "dft", "known_error": "In our tests on 74 crystals, 83 quadrupole couplings of various elements lay typically 10% from the measured ones, and within 25% four times in five, though small ones can be far off."}, "notes": ["The gradients are for atoms at rest. Vzz is the tensor's principal value of largest size. A coupling is the size of eQVzz/h, for the isotope's tabulated quadrupole moment Q (Stone, IAEA, INDC(NDS)-0833, 2021). A site's number counts its element's sites in the structure's order.", "The remaining notes are on the crystal's structure and ground state.", "The gap in r²SCAN is typically 20 to 30% too narrow, by our tests."], "structure": {"cell": {"a": 6.728, "b": 3.809, "c": 6.956, "beta": 109.37}, "sites": [["Na", "1a", 0, 0, 0], ["Na", "1e", 0.5, 0.5, 0], ["Cd", "1f", 0, 0.5, 0.5], ["Zr", "1g", 0.5, 0, 0.5], ["S", "2m", 0.2534, 0, 0.7166], ["S", "2n", 0.2773, 0.5, 0.2737]], "relaxed_in": "r²SCAN", "starting_structure": "a calculated one from the Alexandria database"}, "values": {"sites": {"Na1": {"Vzz_1e21_V_per_m2": -0.182, "asymmetry": 0.06, "Vzz_axis": "at 42° to its shortest bond (to S)", "isotope": "23Na", "quadrupole_coupling_size_MHz": 0.457, "highest_NQR_line_MHz": 0.228}, "Na2": {"Vzz_1e21_V_per_m2": -0.34, "asymmetry": 0.03, "Vzz_axis": "at 36° to its shortest bond (to S)", "isotope": "23Na", "quadrupole_coupling_size_MHz": 0.863, "highest_NQR_line_MHz": 0.432}, "Cd": {"Vzz_1e21_V_per_m2": 7.59, "asymmetry": 0.0}, "Zr": {"Vzz_1e21_V_per_m2": -3.94, "asymmetry": 0.25, "isotope": "91Zr", "quadrupole_coupling_size_MHz": 16.8, "highest_NQR_line_MHz": 4.97}, "S1": {"Vzz_1e21_V_per_m2": -1.7, "asymmetry": 0.06, "isotope": "33S", "quadrupole_coupling_size_MHz": 2.84, "highest_NQR_line_MHz": 1.42}, "S2": {"Vzz_1e21_V_per_m2": -1.79, "asymmetry": 0.47, "isotope": "33S", "quadrupole_coupling_size_MHz": 3.0, "highest_NQR_line_MHz": 1.56}}}, "ground_state": {"method": "r²SCAN", "program": "dft", "energy_above_hull_meV_per_atom": 44, "magnetic_order": "none"}, "run_times": {"this_property": ["r²SCAN single point with electric field gradients (8 atoms, 240 k-points): 6 s on 4 vCPUs (AMD EPYC)."]}}